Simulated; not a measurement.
{"formula": "Na2Y2ZrSe6", "space_group": "C2/m", "property": "electric field gradients and quadrupole couplings", "method": {"name": "r²SCAN+rVV10", "program": "dft", "known_error": "In our tests on 74 crystals, 83 quadrupole couplings of various elements lay typically 10% from the measured ones, and within 25% four times in five, though small ones can be far off."}, "notes": ["The gradients are for atoms at rest. Vzz is the tensor's principal value of largest size. A coupling is the size of eQVzz/h, for the isotope's tabulated quadrupole moment Q (Stone, IAEA, INDC(NDS)-0833, 2021). A site's number counts its element's sites in the structure's order.", "The remaining notes are on the crystal's structure and ground state.", "The gap in r²SCAN+rVV10 is typically 20 to 30% too narrow, by our tests."], "values": {"sites": {"Na": {"Vzz_1e21_V_per_m2": -0.157, "asymmetry": 0.08, "Vzz_axis": "at 20° to its shortest bond (to Se)", "isotope": "23Na", "quadrupole_coupling_size_MHz": 0.396, "highest_NQR_line_MHz": 0.198}, "Y": {"Vzz_1e21_V_per_m2": 1.05, "asymmetry": 0.17}, "Zr": {"Vzz_1e21_V_per_m2": -1.64, "asymmetry": 0.49, "isotope": "91Zr", "quadrupole_coupling_size_MHz": 6.96, "highest_NQR_line_MHz": 2.0}, "Se1": {"Vzz_1e21_V_per_m2": 1.66, "asymmetry": 0.08}, "Se2": {"Vzz_1e21_V_per_m2": 3.6, "asymmetry": 0.46}}}, "structure": {"cell": {"a": 6.994, "b": 12.012, "c": 7.269, "beta": 108.92}, "sites": [["Na", "4g", 0, 0.1704, 0], ["Y", "4h", 0, 0.3336, 0.5], ["Zr", "2c", 0, 0, 0.5], ["Se", "4i", 0.2401, 0, 0.2726], ["Se", "8j", 0.2372, 0.1591, 0.729]], "relaxed_in": "r²SCAN+rVV10", "starting_structure": "a calculated one from the Alexandria database"}, "ground_state": {"method": "r²SCAN+rVV10", "program": "dft", "energy_above_hull_meV_per_atom": 24, "magnetic_order": "none"}, "run_times": {"this_property": ["r²SCAN+rVV10 single point with electric field gradients (11 atoms, 135 k-points): 8 s on 16 vCPUs (AMD EPYC)."]}}